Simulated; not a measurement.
{"formula": "Pd2Cu2Ag7", "space_group": "C2/m", "property": "electric field gradients and quadrupole couplings", "method": {"name": "r²SCAN", "program": "our DFT code", "known_error": "In our tests on 74 crystals, 83 quadrupole couplings of various elements lay typically 10% from the measured ones, and within 25% four times in five, though small ones can be far off."}, "notes": ["The gradients are for atoms at rest. Vzz is the tensor's principal value of largest size. A coupling is the size of eQVzz/h, for the isotope's tabulated quadrupole moment Q (Stone, IAEA, INDC(NDS)-0833, 2021). A site's number counts its element's sites in the structure's order.", "The gradient at Pd is what is left of large parts that cancel. In our repeats of gradients over 0.3 × 10²¹ V/m² that passed our other checks, our DFT code's and VASP's sizes differed by over a quarter at 3 of 36 sites of Pd and 12 of 55 of Pt."], "caution": "Some of these results are doubtful; see the notes after them.", "structure": {"cell": {"a": 7.15, "b": 7.625, "c": 6.759, "beta": 103.3}, "sites": [["Pd", "4i", 0.4051, 0, 0.6568], ["Cu", "4g", 0, 0.3295, 0], ["Ag", "2c", 0, 0, 0.5], ["Ag", "4i", 0.1564, 0, 0.9193], ["Ag", "8j", 0.2367, 0.3114, 0.7037]], "relaxed_in": "r²SCAN", "starting_structure": "a calculated one from the Alexandria database"}, "values": {"sites": {"Pd": {"Vzz_1e21_V_per_m2": -2.07, "asymmetry": 0.48, "isotope": "105Pd", "quadrupole_coupling_size_MHz": 33.1, "highest_NQR_line_MHz": 9.54}, "Cu": {"Vzz_1e21_V_per_m2": -1.92, "asymmetry": 0.54, "Vzz_axis": "at 90° to its shortest bond (to Cu)", "isotope": "63Cu", "quadrupole_coupling_size_MHz": 10.2, "highest_NQR_line_MHz": 5.35}, "Ag1": {"Vzz_1e21_V_per_m2": -6.72, "asymmetry": 0.38}, "Ag2": {"Vzz_1e21_V_per_m2": -4.94, "asymmetry": 0.06}, "Ag3": {"Vzz_1e21_V_per_m2": -5.62, "asymmetry": 0.38}}}, "ground_state": {"method": "r²SCAN", "program": "our DFT code", "energy_above_hull_meV_per_atom": 103, "magnetic_order": "none"}, "notes_on_the_results": {"notes": ["At Cu, a coarser mesh of k-points changes the gradient by 5%.", "By Löwdin's projections, Cu's d orbitals hold 9.84 electrons, and dxy + dx²−y² − (dxz + dyz)/2 − dz² is +0.01, with z along the axis of Vzz. These counts move charge from anions to cations, so they compare only between sites with like neighbours, and to about 0.03 electron. A positive imbalance makes Vzz more positive, but uneven p orbitals, which aren't counted, often outweigh it.", "At Pd, Ag1, Ag2 and Ag3, a coarser mesh of k-points may change the gradient by up to a quarter, or by 0.04 × 10²¹ V/m² where it is small."]}, "run_times": {"this_property": ["Our DFT code, r²SCAN single point with electric field gradients, 2 runs (11 atoms): 27 s (605 k-points) and 50 s (1,080 k-points) on 16 vCPUs (Intel Xeon).", "Our DFT code, r²SCAN single point (11 atoms, 605 k-points): 14 s on 16 vCPUs (AMD EPYC).", "Together these used 24 vCPU-minutes."]}}